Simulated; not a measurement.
{"formula": "Ni3Sn", "space_group": "P6_3/mmc", "property": "core-level shift in X-ray photoemission", "of": {"line": "Ni 2p", "reference": "NiAl, in space group 221"}, "method": {"name": "r²SCAN without spin–orbit coupling, with a core electron lifted to the Fermi level on one atom in a supercell of 48 atoms, and the valence electrons relaxed (ΔSCF). Our own script subtracts the reference crystal's result", "program": "VASP 6.6.1", "known_error": "In our tests on 43 lines of metals it missed the measured shifts by 0.3 eV on average, and Pd's and Pt's in intermetallics were about 0.6 too high."}, "notes": ["A positive shift is a higher binding energy than the reference's. The initial-state part is from the level's depth in the ground state, and the screening part is positive where the hole is screened less well than in the reference. Satellites, vibrations and surfaces are left out.", "The level's depth is from the crystal's own cell, and the screening part from two runs of the supercell with the same settings, with the hole and without. There the hole's atom is a species of its own, and the others may have softer PAW files.", "The reference was calculated at its measured structure."], "structure": {"cell": {"a": 5.245, "c": 4.207}, "sites": [["Ni", "6h", 0.8406, 0.6812, 0.25], ["Sn", "2c", "1/3", "2/3", 0.25]], "relaxed_in": "r²SCAN", "starting_structure": "a measured one from the Crystallography Open Database"}, "values": {"binding_energy_from_the_fermi_level_eV": 852.11, "binding_energy_shift_eV": -0.69, "initial_state_part_eV": -0.45, "screening_part_eV": -0.24, "counted_from": "the Fermi level", "reference_counted_from": "the Fermi level"}, "ground_state": {"method": "r²SCAN", "program": "our DFT code", "energy_above_hull_meV_per_atom": 8, "magnetic_order": "none"}, "run_times": {"this_property": ["VASP, r²SCAN ground state with its core levels, 2 runs: 33 s (2 atoms, 8,788 k-points) and 1.8 min (8 atoms, 1,200 k-points) on 16 vCPUs (Intel Xeon).", "VASP, r²SCAN ΔSCF core-level binding energy from a ground state and a core-hole run, 2 runs (4×4×4 k-mesh): 3.7 min (32 atoms) and 40 min (48 atoms) on 16 vCPUs (AMD EPYC).", "Together these used 12 vCPU-hours.", "Its runs, timed or not, include those on its reference."]}}